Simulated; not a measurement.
{"formula": "U4Tc7Ge6", "space_group": "Im-3m", "property": "surface energy and work function", "of": {"face": "(1 0 0)", "terminations": ["U4Tc2, with Ge at 0.50 Å beneath it as cut", "Ge, with Tc5Ge4 at 1.58 Å beneath it as cut"]}, "method": {"name": "r²SCAN on a slab", "program": "dft", "known_error": "In our r²SCAN tests on four faces of Fe and Ni, work functions were 0.25 to 1.0 eV too low, and Fe's mean surface energy matched measurement; other magnets' are untested."}, "notes": ["The slab was started in the crystal's magnetic order, and no other was tried at the face.", "Its f electrons can settle in other orbitals than the crystal's, which isn't checked directly. In our tests that moved a metal's surface energy by about 0.1 J/m², and made an oxide's far too high.", "The surface stress is rough: in our test on one face of a metal, it went from 0.8 to 1.9 N/m with the mesh and the thickness.", "The moments are sizes, for each element's outermost atoms, however deep those lie. Each is within a sphere whose radius is about 0.4 of its atom's shortest bond, so a change in that bond at the face changes the value by that alone.", "The cut breaks 17.3 U–Ge (2.98 Å), 11.6 U–Tc (2.94 Å), 8.7 Tc–Ge (2.58 to 2.61 Å) and 5.8 Tc–Tc (2.94 Å) bonds per nm², for the two new faces together.", "The slab's two sides differ, so its energy and stress are their means, and any pair of numbers is in the order of the terminations.", "The slab is bare and stoichiometric. A learned potential (PET-OMat) chose its cut and starting positions, from which r²SCAN relaxed it, with its middle held. A reconstruction may have been missed, and no other thickness was tried.", "The values leave out spin–orbit coupling.", "The remaining notes are on the crystal's structure and ground state.", "A partly filled 5f shell has several states in r²SCAN, and a calculation can end in one that is up to 0.1 eV per atom above the lowest, with another gap and another ranking of the magnetic orders. In our tests, r²SCAN's volumes for metals with moments on uranium ran from 4% too small to 7% too large.", "DFT can miss strong correlation in the 5f bands of uranium, so the real states at the Fermi level may be quite different.", "r²SCAN can give a metal moments that are too large, or that the real one lacks, and can choose the wrong order."], "caution": "The crystal's structure or ground state is in some doubt; see the notes after the results.", "values": {"mean_surface_energy_J_per_m2": 2.16, "work_function_eV": [3.45, 4.71], "mean_tensile_surface_stress_averaged_over_directions_N_per_m": 2.4, "outer_atoms_move_out_from_slab_middle_A": [{"U": -0.07, "Tc": -0.03}, {"Ge": -0.48}], "moment_within_spheres_of_topmost_atoms_μB": [{"U": 2.17, "Tc": 0.28}, {"U": 1.29, "Tc": {"least": 0.04, "greatest": 0.62}}], "their_moment_within_spheres_in_the_crystal_μB": [{"U": 1.18, "Tc": 0.34}, {"U": 1.18, "Tc": 0.35}]}, "structure": {"cell": {"a": 8.32}, "sites": [["U", "8c", 0.25, 0.25, 0.25], ["Tc", "2a", 0, 0, 0], ["Tc", "12d", 0.25, 0, 0.5], ["Ge", "12e", 0.3097, 0, 0]], "relaxed_in": "r²SCAN", "starting_structure": "a calculated one from the Materials Project", "slab": {"atoms": 51, "thickness_A": 12.5, "surface_cell": {"a": 8.32, "b": 8.32, "gamma": 90.0}}}, "ground_state": {"method": "r²SCAN", "program": "dft", "energy_above_hull_meV_per_atom": 0, "magnetic_order": "ferromagnetic"}, "notes_on_the_results": {"notes": ["Another cut of this face gives 2.24 J/m², as the mean of its two sides.", "Another cut of this face gives 2.28 J/m².", "The remaining notes are on the crystal's structure and ground state.", "The ground state's moments on uranium are the spins alone, without the orbital moments that spin–orbit coupling brings. The real moments on uranium, and their order, may be quite different, and in many such metals they vanish.", "Spin–orbit coupling takes the ground state's density of states at the Fermi level from 0.50 to 0.66 per eV per atom. So large a change may come from a sharp peak, and is then unreliable.", "Spin–orbit coupling takes the ground state's largest spin moment from 1.17 to 0.79 μB."]}, "run_times": {"this_property": ["The learned potential PET-OMat, first guess at the structure, which DFT may not use (17 atoms): 12 s on 4 vCPUs (Intel Xeon).", "The learned potential PET-OMat, screening and relaxations of candidate slabs, 3 runs (at most 96 atoms): from 35 s (1 face) to 1.9 min (6 faces) on 16 vCPUs, summing to 3.3 min.", "r²SCAN relaxation in a fixed cell, 6 runs (spin-polarised, cell with vacuum): from 2.6 min (34 atoms, 25 k-points, 7 steps) to 26 min (68 atoms, 15 k-points, 18 steps) on 16 vCPUs (AMD EPYC), summing to 58 min.", "r²SCAN single point, 10 runs (spin-polarised): from 97 s (34 atoms, 64 k-points, cell with vacuum) to 15 min (34 atoms, 384 k-points) on 16 vCPUs (AMD EPYC), summing to 66 min.", "Together these used 34 vCPU-hours.", "These runs were for 6 cuts of its faces together."]}}